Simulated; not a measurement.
{"subject": "Diffusion of one Nb adatom on bare TiC(100)", "series": ["Adatoms on bare TiC(100), in which the adatom changes", "Nb adatoms on bare faces of compounds and semiconductors, in which the substrate changes"], "substrate": "The cell has Ti₃₆C₃₆ and one adatom, in 9.17 × 9.17 Å at 90°, and is 22.0 Å high. The slab was cut from the bulk crystal, with 4 atomic layers. The lowest 2 are held at the bulk's places. Its lattice constants are r²SCAN+rVV10's. The clean slab was relaxed in each semilocal method, also from one random shake, which found nothing lower by over 0.02 eV.", "method": {"r²SCAN+rVV10": "Plane-wave PAW in the DFT code, with a cutoff of 450 eV (the middle of a smooth one), 4 × 4 k-points shifted off Γ, Gaussian smearing of 0.15 eV extrapolated to zero, and a dipole correction. Spin is collinear, with a free moment. Each site and saddle is converged to 0.03 eV/Å on DFT's own forces, and each saddle's DFT curvature along its path is negative or nearly zero, unless a doubt says otherwise. Forces had an SCF tolerance of 1e-6 eV an atom, which is looser than the default. Each energy had the default, and the program's search for lower electronic states.", "rev-vdW-DF2": "Converged in the same way in the same cell, with a cutoff of 420 eV. Its points began at r²SCAN+rVV10's, and it had no search of its own for other sites or paths.", "RPBE": "Converged in the same way in the same cell, with a cutoff of 420 eV. Its points began at r²SCAN+rVV10's, and it had no search of its own for other sites or paths.", "search": "The learned potential PET-MAD-S v1.6.0 and then PET-OMat-S v1.0.0, corrected to this case's 16 r²SCAN+rVV10 points, proposed the structures. From 6 unlike places it found 1 site and traced 1 path between sites. Exchange with the surface's atoms isn't covered. Every energy here is DFT's, but which sites a saddle joins, and the stability of each point in other directions, rest on that corrected potential.", "left_out": "The energies have no zero-point or thermal part, and no spin–orbit coupling. The cell is neutral, and the surface has no defects but those named."}, "known_errors": ["Against 87 measured barriers on flat faces, mostly of metals, r²SCAN+rVV10's median error is 26% (0.08 eV), more often too high than too low, which misses our mark of 20%. Between cases that share an adatom or a substrate and differ by over 0.1 eV, it has the right order in 169 of 186 pairs, with a mean error of 47% of the mean difference. The measurements have errors too, and those of different laboratories sometimes differ severalfold. Only 9 of them aren't on metals (Ge(001), Si(001), TiO2(110), graphene), and there the median error is 31% (0.09 eV), or 26% in PBEsol.", "Against 26 measured adsorption energies of metal atoms, nearly all on metals, r²SCAN+rVV10's median error is 26% (0.53 eV; always guessing the measured median gives 15%), and it binds too strongly in 21. That misses our mark of 10%.", "A harder search from other starts, begun on another potential, was made for 19 random cases of this sort (4 slower ones, on the less symmetric faces above all, had not ended, and may do worse). It changed 1 of 18 barriers by over 0.03 eV (+0.12 eV), and 3 more had a value in only one of the searches. Rearranged structures are only met by chance, and it met one over 0.1 eV below the usual search's lowest in 4 of those cases. In one its lowest site was 0.1 eV (3%) lower.", "Thicker or wider slabs of this sort weren't tried with an adatom."], "meanings": "An adsorption energy is from the clean slab and the free atom, and is negative where the atom binds. A barrier for hopping is the highest saddle on the lowest route that was found from the adatom's lowest site to a copy of it, less that site's energy. A structure counts as rearranged, and not as a site, if an atom of the slab has left its place, or if the adatom lies over 2 Å below where it would touch the slab from above (by covalent radii).", "energies_eV": {"barrier for hopping, in the easiest direction": {"r²SCAN+rVV10": 0.824, "rev-vdW-DF2": 0.873, "RPBE": 0.958}, "adsorption energy": {"r²SCAN+rVV10": -4.439, "rev-vdW-DF2": -5.149, "RPBE": -4.209}}, "agreement_between_methods": ["The barrier for hopping spans 0.134 eV among these 3 methods, or 15% of their mean size.", "The adsorption energy spans 0.940 eV among these 3 methods, or 20% of their mean size.", "They agree on the sign of each energy that more than one of them gives."], "rates_per_second": {"about": "At 25, 100, 250 and 400 °C, for crossing one copy of that saddle from the site that its barrier counts from, by transition-state theory with no tunnelling or recrossing. Every method takes r²SCAN+rVV10's prefactors, which treat the adatom alone, on a held slab, as a quantum harmonic oscillator. The prefactors haven't been checked against measurements, and an error of 0.1 eV in a barrier changes a rate 49-fold at 25 °C and 5.6-fold at 400 °C.", "hopping, in the easiest direction": {"prefactor": "1.6e13, 1.5e13, 1.5e13, 1.5e13 (from vibrations of 4.1, 4.9 and 8.5 THz at the site, and 1.6 and 7.2 THz across the saddle)", "r²SCAN+rVV10": "1.9e-1, 1.1e2, 1.7e5, 1.0e7", "rev-vdW-DF2": "2.8e-2, 2.5e1, 5.9e4, 4.4e6", "RPBE": "1.0e-3, 1.8e0, 8.9e3, 1.0e6", "fastest_over_slowest": "1.8e2, 65, 20, 10"}}, "routes_in_r²SCAN+rVV10": {"barrier for hopping, in the easiest direction": "Routes of this height span the whole plane. On the corrected potential one of them has 2 moves, of 2.2 and 2.2 Å, and advances by (-3.1, 0.0) Å."}, "sites_and_saddles_in_r²SCAN+rVV10": {"lowest site": {"nearest_neighbours_A": "2 C at 2.02, 2 Ti at 2.54", "height_over_the_clean_slab's_outermost_atom_A": 1.73, "most_displaced_atom_of_the_slab": "C, by 0.34 Å", "adatom's_Bader_charge_e": 0.81, "adatom's_Hirshfeld_moment_muB": 0.0, "change_in_the_work_function_eV": -0.97, "atoms_around_the_adatom_A": "Nb 0.00 0.00 0.00; C -1.46 0.00 -1.40; C 1.46 0.00 -1.40; Ti 0.00 1.71 -1.88; Ti 0.00 -1.71 -1.88; C 1.54 3.09 -1.75; C -1.54 3.09 -1.75; C 1.54 -3.09 -1.75; C -1.54 -3.09 -1.75; Ti 3.07 1.56 -1.80; Ti 3.07 -1.56 -1.80; Ti -3.07 1.56 -1.80; Ti -3.07 -1.56 -1.80"}, "saddle of the hop": {"energy_over_the_lowest_site_eV": 0.824, "nearest_neighbours_A": "1 C at 1.90, 1 Ti at 2.81, 1 Ti at 3.05, 1 Ti at 3.06", "height_over_the_clean_slab's_outermost_atom_A": 1.95, "most_displaced_atom_of_the_slab": "Ti, by 0.10 Å", "adatom's_Bader_charge_e": 0.6, "adatom's_Hirshfeld_moment_muB": 2.39, "cell's_moment_muB": 2.81, "change_in_the_work_function_eV": -1.34, "adatom's_rough_share_of_the_motion_along_the_path": 0.98, "atoms_around_the_adatom_A": "Nb 0.00 0.00 0.00; C 0.26 -0.27 -1.86; Ti -1.34 1.34 -2.08; Ti 1.84 1.31 -2.05; Ti -1.32 -1.85 -2.05; Ti 1.83 -1.84 -2.05; C 0.25 2.81 -1.93; C -2.82 -0.26 -1.93; C 3.33 -0.26 -1.95; C 0.25 -3.33 -1.95; Ti 0.26 -0.26 -4.18"}}, "clean_surface": {"work_function_eV": {"r²SCAN+rVV10": 4.51, "rev-vdW-DF2": 4.66, "RPBE": 4.27}, "top_layer's_d_band_centre_from_the_Fermi_level_eV": {"r²SCAN+rVV10": {"Ti": 1.91}}}, "free_atom": {"moment_muB": {"r²SCAN+rVV10": 5.0, "rev-vdW-DF2": 5.0, "RPBE": 5.0}, "has_fractional_occupations_in": ["rev-vdW-DF2"]}, "run_times": ["r²SCAN+rVV10 relaxation of a clean slab (72 atoms): 227 s on 16 vCPUs (AMD EPYC).", "search for sites and paths on the learned potential PET-MAD-S v1.6.0 (73 atoms): 59 s on 8 vCPUs (Intel Xeon).", "r²SCAN+rVV10 single points that steer the search in the DFT code, 4 runs (73 atoms): 15 to 30 s each on one H100.", "search for sites and paths on the learned potential PET-OMat-S v1.0.0, corrected to the DFT points so far, 3 runs (73 atoms): 87 to 164 s each on 8 vCPUs (AMD EPYC, Intel Xeon).", "r²SCAN+rVV10 points that settle a minimum, and its search for lower states, in the DFT code (73 atoms): 50 s on one H100.", "r²SCAN+rVV10 points that settle a saddle, and its search for lower states, in the DFT code, 2 runs (73 atoms): 57 to 63 s each on one H100.", "r²SCAN+rVV10 single point of a clean slab, with the search for lower states, in the DFT code (72 atoms): 916 s on 16 vCPUs (Intel Xeon).", "r²SCAN+rVV10 states of a free atom in the DFT code (1 atoms): 89 s on 8 vCPUs (AMD EPYC).", "r²SCAN+rVV10 single points for the adatom's vibrations in the DFT code, 2 runs (73 atoms): 25 to 35 s each on one H100.", "rev-vdW-DF2 relaxation of a clean slab, 2 runs (72 atoms): 14 to 147 s each on 16 vCPUs (AMD EPYC).", "rev-vdW-DF2 single point of a clean slab, with the search for lower states, in the DFT code (72 atoms): 226 s on 16 vCPUs (Intel Xeon).", "rev-vdW-DF2 states of a free atom in the DFT code (1 atoms): 267 s on 8 vCPUs (AMD EPYC).", "rev-vdW-DF2 points that settle a minimum, and its search for lower states, in the DFT code (73 atoms): 28 s on one H100.", "rev-vdW-DF2 points that settle a saddle, and its search for lower states, in the DFT code (73 atoms): 103 s on one H100.", "RPBE relaxation of a clean slab, 2 runs (72 atoms): 15 to 129 s each on 16 vCPUs (AMD EPYC).", "RPBE single point of a clean slab, with the search for lower states, in the DFT code (72 atoms): 181 s on 16 vCPUs (Intel Xeon).", "RPBE states of a free atom in the DFT code (1 atoms): 17 s on 8 vCPUs (AMD EPYC).", "RPBE points that settle a minimum, and its search for lower states, in the DFT code (73 atoms): 32 s on one H100.", "RPBE points that settle a saddle, and its search for lower states, in the DFT code (73 atoms): 43 s on one H100."]}